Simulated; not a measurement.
{"formula": "C7H17NO7S", "space_group": "P-1", "property": "effective masses", "method": {"name": "r²SCAN+rVV10 without spin–orbit coupling or phonons, as the bare bands' conductivity masses, averaged over each edge's carriers at 300 K", "program": "The DFT code and BoltzTraP2 26.3.1"}, "notes": ["A carrier's mass is the harmonic mean over directions.", "The distance to the next band is the least at one k-point, among the states within 0.1 eV of the edge.", "A density-of-states mass gives the effective density of states at 300 K, and can lie under the conductivity mass where a band isn't parabolic.", "Values are capped at 50 mₑ. A heavier mass is only rough, and the interpolation's noise can make it far too light.", "Coordinates of k are in the reciprocal axes of the conventional cell.", "The remaining notes are on the crystal's structure and ground state.", "In a crystal of molecules, the gap in r²SCAN+rVV10 was typically 35 to 45% narrower than by G₀W₀ in our tests."], "caution": "Some of these results are doubtful; see the notes after them.", "structure": {"cell": {"a": 6.634, "b": 8.659, "c": 9.322, "alpha": 94.77, "beta": 105.07, "gamma": 91.95}, "sites": [["C", "2i", 0.0635, 0.3123, 0.1122], ["C", "2i", 0.1374, 0.7429, 0.8499], ["C", "2i", 0.1721, 0.7321, 0.443], ["C", "2i", 0.1921, 0.9143, 0.8994], ["C", "2i", 0.2413, 0.7832, 0.6095], ["C", "2i", 0.3111, 0.8044, 0.3565], ["C", "2i", 0.3218, 0.6483, 0.9182], ["H", "2i", 0.0161, 0.773, 0.3968], ["H", "2i", 0.0447, 0.1048, 0.8689], ["H", "2i", 0.0573, 0.232, 0.3609], ["H", "2i", 0.0542, 0.6015, 0.6487], ["H", "2i", 0.1013, 0.4347, 0.1536], ["H", "2i", 0.1281, 0.3637, 0.9257], ["H", "2i", 0.191, 0.2439, 0.1693], ["H", "2i", 0.2203, 0.931, 0.021], ["H", "2i", 0.2434, 0.7702, 0.238], ["H", "2i", 0.2496, 0.9095, 0.6295], ["H", "2i", 0.2774, 0.5229, 0.4698], ["H", "2i", 0.3175, 0.9311, 0.3746], ["H", "2i", 0.3366, 0.9509, 0.8718], ["H", "2i", 0.3399, 0.4594, 0.7872], ["H", "2i", 0.3503, 0.665, 0.0393], ["H", "2i", 0.3934, 0.74, 0.6599], ["H", "2i", 0.4644, 0.691, 0.8924], ["O", "2i", 0.0223, 0.9965, 0.826], ["O", "2i", 0.0319, 0.2909, 0.9553], ["O", "2i", 0.1491, 0.5677, 0.4167], ["O", "2i", 0.2813, 0.4882, 0.8719], ["O", "2i", 0.3224, 0.1971, 0.4514], ["O", "2i", 0.3398, 0.1748, 0.715], ["O", "2i", 0.4333, 0.4214, 0.6349], ["N", "2i", 0.0848, 0.7191, 0.6816], ["S", "2i", 0.4261, 0.2494, 0.6082]], "relaxed_in": "r²SCAN+rVV10", "starting_structure": "a measured one from the Crystallography Open Database"}, "values": {"electron_mass_mₑ": 1.0, "electron_masses_by_direction_mₑ": {"at 14° from [1−1−1]": 0.77, "at 9° from [11−1]": 0.94, "at 23° from [101]": 1.9}, "electron_density_of_states_mass_mₑ": 1.1, "effective_density_of_conduction_states_at_300_K_per_cm3": 2.9e+19, "conduction_bottom_at": "Γ", "distance_to_the_next_conduction_band_eV": 0.56, "hole_mass_mₑ": "over 50", "hole_masses_by_direction_mₑ": {"at 3° from [10−1]": "over 50", "at 17° from [101]": "over 50", "normal to the ac plane": "over 50"}, "hole_density_of_states_mass_mₑ": 22, "effective_density_of_valence_states_at_300_K_per_cm3": 2.5e+21, "valence_top_at": "zone-boundary point k = (0, 0, 0.5)", "distance_to_the_next_valence_band_eV": 0.23}, "ground_state": {"method": "r²SCAN+rVV10", "program": "dft", "energy_above_hull_meV_per_atom": 171, "magnetic_order": "none"}, "notes_on_the_results": {"notes": ["Holes, whose edge lies at the zone-boundary point k = (0, 0, 0.5): 130 mₑ at 3° from [10−1], 860 at 17° from [101] and 1800 normal to the ac plane, with a harmonic mean of 330. Their density-of-states mass, with all bands and valleys, is 21.6 mₑ. At the edge's own wavevector, the next band lies 0.35 eV lower. Among the states within 0.1 eV of the edge, that vertical distance falls to about 0.23 eV.", "HSE06 puts the valence top at zone-boundary point k = (0.5, −0.5, 0), so the holes' masses may differ from these."], "on_the_method": {"known_error": "We have no test on crystals of molecules or on bands as narrow as its holes', whose masses depend strongly on the functional, and whose real carriers often hop as small polarons."}}, "run_times": {"this_property": ["r²SCAN+rVV10 single point with band energies, 5 runs (66 atoms, 24 k-points): from 31 s (bands at 58 k-points) to 80 s (bands at 320 k-points) on 16 vCPUs, summing to 4.2 min.", "BoltzTraP2, band interpolation and Boltzmann transport (66 atoms, 8 bands, 544 irreducible k-points): 7 s on 4 vCPUs (AMD EPYC).", "Together these used 67 vCPU-minutes."]}}